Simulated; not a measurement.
{"formula": "Mn5Ru", "space_group": "C2/m", "property": "orbital make-up of the electronic states", "method": {"name": "r²SCAN, with Löwdin's projections of the states", "program": "our DFT code", "known_error": "In our tests on 61 crystals, our DFT code and VASP agreed within 0.05 eV on a centre and 1 point on a share nine times in ten, but another choice of orbitals often changes a share by 10 to 60% of itself, and typically moves a centre by 0.1 eV, or by 0.3 for an early metal's d and 0.7 for a metal's p."}, "notes": ["Our DFT code projects the states on free atoms' orbitals, made orthogonal by Löwdin's method, and our own script averages over energy, so counts and shares are approximate.", "A shell's centre is the mean energy of the middle 80% of its filled states, over all its element's atoms, and its marks are the means around their 10% and 90% points. Its count includes its share of the bonds, so a formally empty shell has one too.", "Energies are from the Fermi level, and states are counted down to −12 eV. A shell may have gaps between its marks, so its centre is a mean and needn't be a level. Weight in a distant band can pull a mark far out, and the centre too.", "Densities of states are of both spins, and are converged to about 5%, except beside narrow peaks and in dips. Those at the Fermi level are averaged over about 0.1 eV, so beside a steep edge they take in its tail.", "The rest of the states lies in shells that aren't named, such as most elements' outer s, or in no orbital, as between the atoms. Most metals' empty p shells aren't projected on, so their neighbours' counts and shares take in part of that weight.", "The remaining notes are on the crystal's structure and ground state.", "r²SCAN can give a metal moments that are too large, or that the real one lacks, and can choose the wrong order.", "r²SCAN's large moments on Mn made several metals' volumes over 5% too large in our tests."], "caution": "The crystal's structure or ground state is in some doubt; see the notes after the results.", "structure": {"cell": {"a": 8.964, "b": 3.488, "c": 5.706, "beta": 108.51}, "sites": [["Mn", "2a", 0, 0, 0], ["Mn", "4i", 0.3273, 0, 0.6623], ["Mn", "4i", 0.3374, 0, 0.1696], ["Ru", "2c", 0, 0, 0.5]], "relaxed_in": "r²SCAN", "starting_structure": "a calculated one from the Alexandria database"}, "values": {"filled_shells": {"Mn 3d": {"electrons_per_atom": 5.6, "centre_eV": -3.34, "lower_mark_eV": -4.7, "upper_mark_eV": -1.3}, "Ru 4d": {"electrons_per_atom": 7.7, "centre_eV": -2.41, "lower_mark_eV": -4.7, "upper_mark_eV": -0.9}}, "states_at_the_fermi_level_per_eV_per_atom": 0.62, "mean_states_per_eV_per_atom_in_ranges_from_the_fermi_level": {"−1.5 to 0 eV": 0.77, "−0.3 to 0 eV": 0.54, "0 to 0.3 eV": 0.67, "0 to 1.5 eV": 1.02}, "shares_at_the_fermi_level_percent": {"Mn 3d": 63, "Ru 4d": 9, "the rest": 28}, "states_at_the_fermi_level_per_eV_per_atom_of_its_element": {"Mn 3d": 0.46, "Ru 4d": 0.33}}, "ground_state": {"method": "r²SCAN", "program": "our DFT code", "energy_above_hull_meV_per_atom": 6, "magnetic_order": "antiferromagnetic"}, "notes_on_the_results": {"notes": ["Within 1.5 eV of the Fermi level the density of states, per eV and atom and averaged over about 0.1 eV, is highest (1.38) at the upper end of that range. Within 1.5 eV of the Fermi level it is lowest (0.53) at −0.20 eV.", "The remaining notes are on the crystal's structure and ground state.", "The crystal's relaxation moved far from the starting structure.", "The crystal's relaxation began in space group Cm with 6 atoms in the primitive cell, and ended within 0.03 Å of the higher symmetry of space group C2/m."]}, "run_times": {"this_property": ["Our DFT code, r²SCAN single point with density of states (12 atoms, 280 k-points, 1,824-point k-mesh for the density of states, spin-polarised): 2.5 min on 16 vCPUs (Intel Xeon)."]}}